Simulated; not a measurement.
{"formula": "La6In2Ga", "space_group": "P-62m", "property": "Bader charges", "method": {"name": "r²SCAN, with Bader's analysis of the density", "program": "our DFT code", "known_error": "In our tests on over 100 crystals, our DFT code's and VASP's mean charges of an element differed by 0.01 e in the median, and by about 0.3 e at most, in perchlorates, where our DFT code's match a calculation with all the electrons."}, "notes": ["Sites are numbered by element in the order of the structure's list, and are given only where an element's atoms differ by 0.05 e or more.", "A Bader charge is not an oxidation state: in a salt it's usually smaller, and in an alloy it also counts how the atoms share the space.", "Our own script averages the atoms' charges, and gives any maximum of the density on a bond between two like atoms of a non-metal or metalloid to those atoms.", "Electrons between the atoms, as in an electride, count as an atom's unless the density has a maximum there.", "The remaining notes are on the crystal's structure and ground state.", "r²SCAN can give a metal moments that are too large, or that the real one lacks, and can choose the wrong order."], "caution": "The crystal's structure or ground state is in some doubt; see the notes after the results.", "values": {"mean_charges_e": {"La": 0.93, "In": -1.82, "Ga": -1.94}, "charges_of_unlike_sites_e": {"La1": 0.83, "La2": 1.03}, "mean_basin_volumes_Å3": {"La": 30.1, "In": 42.1, "Ga": 35.4}}, "structure": {"cell": {"a": 8.611, "c": 4.674}, "sites": [["La", "3f", 0.2507, 0, 0], ["La", "3g", 0.5936, 0, 0.5], ["In", "2c", "1/3", "2/3", 0], ["Ga", "1b", 0, 0, 0.5]], "relaxed_in": "r²SCAN", "starting_structure": "a calculated one from the Alexandria database"}, "ground_state": {"method": "r²SCAN", "program": "our DFT code", "energy_above_hull_meV_per_atom": 8, "magnetic_order": "ferromagnetic", "kind_of_order_is_decided_in_this_method": false}, "notes_on_the_results": {"notes": ["The remaining notes are on the crystal's structure and ground state.", "The crystal's relaxation moved far from the starting structure.", "The magnetic order is undecided, since a rougher run with opposed spins, which are slight within the atomic spheres, ended near or below parallel spins and wasn't followed up."]}, "run_times": {"this_property": ["Our DFT code, r²SCAN single point with Bader charges (9 atoms, 432 k-points, spin-polarised): 73 s on 16 vCPUs (AMD EPYC)."]}}